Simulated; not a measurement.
{"formula": "Ca2H3Br", "space_group": "P-3m1", "property": "band gap", "method": {"name": "HSE06, without phonons or spin–orbit coupling, but for the values that name the coupling", "program": "dft", "known_error": "In our tests on 150 semiconductors to which it gave 1 to 4 eV, HSE06 missed the measured gap by 0.3 eV on average, and was up to about 1 eV too narrow in ionic ones."}, "notes": ["HSE06's band edges were sought on its k-mesh, at points where the ground state's bands lie at or near their edges, and where its own levels pointed to a narrower gap. So a place that symmetry doesn't fix is usually taken from those bands, and is only rough.", "Coordinates of k are in the reciprocal axes of the conventional cell."], "values": {"band_gap_eV": 2.54, "gap_type": "indirect", "valence_top_at": "A", "conduction_bottom_at": "near k = (0.17, 0.17, 0.5)", "least_direct_gap_eV": 2.84, "least_direct_gap_at": "A", "band_gap_with_spin_orbit_eV": 2.54}, "structure": {"cell": {"a": 3.894, "c": 6.855}, "sites": [["Ca", "2d", "1/3", "2/3", 0.185], ["H", "1a", 0, 0, 0], ["H", "2d", "1/3", "2/3", 0.8512], ["Br", "1b", 0, 0, 0.5]], "relaxed_in": "r²SCAN", "starting_structure": "a calculated one from the Materials Project"}, "ground_state": {"method": "r²SCAN", "program": "dft", "energy_above_hull_meV_per_atom": 14, "band_gap_eV": 2.1, "magnetic_order": "none"}, "notes_on_the_results": {"notes": ["Spin–orbit coupling doesn't change the gap in r²SCAN on this structure, and so is taken not to change HSE06's."]}, "run_times": {"this_property": ["HSE06 single point with band energies (6 atoms, 144 k-points, bands at 2 k-points): 10 s on 16 vCPUs (AMD EPYC).", "r²SCAN+SOC single point with band energies (6 atoms, 144 k-points, with a search for the band edges over many further k-points): 5 s on 16 vCPUs (AMD EPYC).", "Together these used 4.0 vCPU-minutes.", "Of these, the runs added for a study of the band edges with spin–orbit coupling (methods run: r²SCAN+SOC) used 80 vCPU-seconds.", "A calculation may also rest on runs that weren't added for it."]}}